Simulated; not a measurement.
{"formula": "VPdPt", "space_group": "Imm2", "property": "electric field gradients and quadrupole couplings", "method": {"name": "r²SCAN", "program": "our DFT code", "known_error": "These runs use our DFT code's usual PAW data, as the ground state did."}, "notes": ["The gradients are for atoms at rest. Vzz is the tensor's principal value of largest size. A coupling is the size of eQVzz/h, for the isotope's tabulated quadrupole moment Q (Stone, IAEA, INDC(NDS)-0833, 2021).", "Spin–orbit coupling is left out, which can move the gradients at and beside Pt. In our tests it moved some heavy elements' by next to nothing, and Bi's in Bi₂Se₃ by over half.", "We haven't compared a gradient at Pt with measurement, so the known error doesn't cover it.", "The gradients are those of the magnetic state, whose order, uneven filling of the orbitals or slight distortion can give a site a gradient or an asymmetry that the structure's symmetry forbids. Where it makes a site's atoms differ, the largest is given. An NQR line leaves out the hyperfine field of that order, which would split it."], "caution": "Some of these results are doubtful; see the notes after them.", "values": {"sites": {"V": {"Vzz_1e21_V_per_m2": 3.02, "asymmetry": 0.57, "isotope": "51V", "quadrupole_coupling_size_MHz": 3.79, "highest_NQR_line_MHz": 0.784}, "Pd": {"Vzz_1e21_V_per_m2": 4.21, "asymmetry": 0.16, "isotope": "105Pd", "quadrupole_coupling_size_MHz": 67.1, "highest_NQR_line_MHz": 20.0}, "Pt": {"Vzz_1e21_V_per_m2": 10.6, "asymmetry": 0.08, "Vzz_axis": "along b"}}}, "structure": {"cell": {"a": 2.735, "b": 3.816, "c": 8.312}, "sites": [["V", "2a", 0, 0, 0], ["Pd", "2a", 0, 0, 0.334], ["Pt", "2a", 0, 0, 0.6594]], "relaxed_in": "r²SCAN", "starting_structure": "a calculated one from the Open Quantum Materials Database"}, "ground_state": {"method": "r²SCAN", "program": "our DFT code", "energy_above_hull_meV_per_atom": 12, "magnetic_order": "antiferromagnetic"}, "notes_on_the_results": {"notes": ["By Löwdin's projections in our DFT code, Pt's d orbitals hold 8.96 electrons, and dxy + dx²−y² − (dxz + dyz)/2 − dz² is +0.01, with z along the axis of Vzz. These counts move charge from anions to cations, so they compare only between sites with like neighbours, and to about 0.03 electron. A positive imbalance makes Vzz more positive, but uneven p orbitals, which aren't counted, often outweigh it.", "The gradient at Pd and Pt is what is left of large parts that cancel. In our repeats of gradients over 0.3 × 10²¹ V/m² that passed our other checks, our DFT code's and VASP's sizes differed by over a quarter at 3 of 36 sites of Pd.", "At V and Pd, a coarser mesh of k-points may change the gradient by up to a quarter, or by 0.04 × 10²¹ V/m² where it is small.", "The remaining notes are on the crystal's structure and ground state.", "The crystal lies 12 meV per atom above another structure of this formula, one from our own calculations in space group Cmcm.", "Only some starts reach its moments, and DFT often gives such a metal moments that the real one lacks, so this one's may not be real.", "In its magnetic order, a distortion strains the crystal by up to 0.2%, which is averaged out in the structure that is given."]}, "run_times": {"this_property": ["Our DFT code, r²SCAN single point with electric field gradients (6 atoms, 4,500 k-points, spin-polarised): 3.0 min on 16 vCPUs (Intel Xeon).", "Our DFT code, r²SCAN single point with electric field gradients on a coarser k-mesh as a check (6 atoms, 2,304 k-points, spin-polarised): 90 s on 16 vCPUs (Intel Xeon).", "Our DFT code, r²SCAN single point (6 atoms, 972 k-points, spin-polarised): 44 s on 16 vCPUs (Intel Xeon).", "Together these used 85 vCPU-minutes."]}}